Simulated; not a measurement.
{"formula": "Ti2TaV2B6", "space_group": "Cmmm", "property": "orbital make-up of the electronic states", "method": {"name": "r²SCAN, with Löwdin's projections of the states", "program": "our DFT code", "known_error": "In our tests on 61 crystals, our DFT code and VASP agreed within 0.05 eV on a centre and 1 point on a share nine times in ten, but another choice of orbitals often changes a share by 10 to 60% of itself, and typically moves a centre by 0.1 eV, or by 0.3 for an early metal's d and 0.7 for a metal's p."}, "notes": ["Our DFT code projects the states on free atoms' orbitals, made orthogonal by Löwdin's method, and our own script averages over energy, so counts and shares are approximate.", "A shell's centre is the mean energy of the middle 80% of its filled states, over all its element's atoms, and its marks are the means around their 10% and 90% points. Its count includes its share of the bonds, so a formally empty shell has one too.", "Energies are from the Fermi level, and states are counted down to −17 eV. A shell may have gaps between its marks, so its centre is a mean and needn't be a level. Weight in a distant band can pull a mark far out, and the centre too.", "Densities of states are of both spins, and are converged to about 5%, except beside narrow peaks and in dips. Those at the Fermi level are averaged over about 0.1 eV, so beside a steep edge they take in its tail.", "The rest of the states lies in shells that aren't named, such as most elements' outer s, or in no orbital, as between the atoms. Most metals' empty p shells aren't projected on, so their neighbours' counts and shares take in part of that weight.", "These states are calculated without spin–orbit coupling, which would split Ta 5d."], "values": {"filled_shells": {"Ti 3d": {"electrons_per_atom": 2.9, "centre_eV": -2.32, "lower_mark_eV": -6.0, "upper_mark_eV": -0.5}, "Ta 5d": {"electrons_per_atom": 3.9, "centre_eV": -4.43, "lower_mark_eV": -10.0, "upper_mark_eV": -1.3}, "V 3d": {"electrons_per_atom": 3.9, "centre_eV": -1.97, "lower_mark_eV": -5.2, "upper_mark_eV": -0.5}, "B 2p": {"electrons_per_atom": 2.6, "centre_eV": -4.62, "lower_mark_eV": -9.3, "upper_mark_eV": -2.0}}, "states_at_the_fermi_level_per_eV_per_atom": 0.23, "mean_states_per_eV_per_atom_in_ranges_from_the_fermi_level": {"−1.5 to 0 eV": 0.45, "−0.3 to 0 eV": 0.3, "0 to 0.3 eV": 0.19, "0 to 1.5 eV": 0.33}, "shares_at_the_fermi_level_percent": {"V 3d": 50, "Ti 3d": 31, "B 2p": 9, "Ta 5d": 8, "the rest": 3}, "states_at_the_fermi_level_per_eV_per_atom_of_its_element": {"Ti 3d": 0.4, "Ta 5d": 0.2, "V 3d": 0.64, "B 2p": 0.038}}, "structure": {"cell": {"a": 3.029, "b": 21.806, "c": 3.181}, "sites": [["Ti", "4i", 0, 0.3814, 0], ["Ta", "2a", 0, 0, 0], ["V", "4j", 0, 0.197, 0.5], ["B", "4i", 0, 0.2725, 0], ["B", "4j", 0, 0.0854, 0.5], ["B", "4j", 0, 0.4578, 0.5]], "relaxed_in": "r²SCAN", "starting_structure": "a calculated one from the Open Quantum Materials Database"}, "ground_state": {"method": "r²SCAN", "program": "our DFT code", "energy_above_hull_meV_per_atom": 57, "magnetic_order": "none"}, "notes_on_the_results": {"notes": ["Within 1.5 eV of the Fermi level the density of states, per eV and atom and averaged over about 0.1 eV, is highest (0.66) at −1.05 eV. It stays above half of that from −1.63 to −0.28 eV, which reaches beyond those 1.5 eV. Within 1.5 eV of the Fermi level it is lowest (0.17) at +0.30 eV."]}, "run_times": {"this_property": ["Our DFT code, r²SCAN single point with density of states (11 atoms, 1,584 k-points, 10,164-point k-mesh for the density of states): 47 s on 16 vCPUs (AMD EPYC)."]}}